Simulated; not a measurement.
{"formula": "CsZnSbTe3", "space_group": "Cmcm", "property": "optical response and colour of a metal", "method": {"name": "r²SCAN+rVV10", "program": "dft", "known_error": "In our tests on 21 metals, its reflectance near 633 nm missed the measured one by 4 percentage points in the median, but by 19 to 28 in copper, TiN and AuAl₂, and in an earlier test by 38 in VN."}, "notes": ["The spectrum is that of independent particles, without local fields or spin–orbit coupling. The free electrons' damping isn't calculated, but taken as 0.1 eV. The transitions between bands are smeared by 0.1 eV, and their lifetimes, which would smooth peaks and dips, are left out.", "A reflectance is a flat surface's at normal incidence, and the colour is that of its mirror reflection in daylight. They and ε are means over polarisations. The film is free-standing and has that mean ε, and the sunlight is AM1.5G. The sphere is far smaller than the wavelength, and a value for a range is a mean over photon energy. The dip is the lowest clear local minimum from 390 to 750 nm, and its place is only rough."], "caution": "Some of these results are doubtful; see the notes after them.", "structure": {"cell": {"a": 4.399, "b": 16.523, "c": 11.623}, "sites": [["Cs", "4c", 0, 0.2587, 0.25], ["Zn", "4c", 0, 0.5473, 0.25], ["Sb", "4a", 0, 0, 0], ["Te", "4c", 0, 0.9495, 0.25], ["Te", "8f", 0, 0.375, 0.5511]], "relaxed_in": "r²SCAN+rVV10", "starting_structure": "a calculated one, made by putting other elements into a structure from the Materials Project or the Crystallography Open Database and relaxing it with the learned potential PET-OMat"}, "values": {"unscreened_plasma_energy_of_free_electrons_eV": null, "polarisation_of_plasmon_and_onset": "none, as they are those of the mean ε", "lowest_plasmon_eV": null, "interband_onset_eV": null, "reflectance_percent": {"450 nm": 39, "550 nm": 45, "633 nm": 42, "650 nm": 41}, "permittivity_at_633_nm": {"ε1": 12, "ε2": 4.5}, "dip_in_reflectance": {"wavelength_nm": 440, "reflectance_percent": 39}, "interband_ε2": {"0.5 eV": 18, "0.75 eV": 10, "1 eV": 7.7, "1.25 eV": 2.1, "1.5 eV": 8.1, "2 eV": 4.6, "3 eV": 12, "5 eV": 5.8}, "colour_CIELAB": {"L*": 72, "a*": -4, "b*": 4, "C*": 6}, "sunlight_absorbed_by_an_opaque_piece_percent": 60, "daylight_through_a_10_nm_film_percent": 35, "width_of_hyperbolic_range_eV": 0.0, "absorption_of_a_small_sphere_in_water_um2_per_um3": {"400 to 700 nm": 12, "700 to 1350 nm": 2.4}, "mean_interband_ε2_from_800_to_2500_nm": 8.0}, "ground_state": {"method": "r²SCAN+rVV10", "program": "dft", "energy_above_hull_meV_per_atom": 0, "magnetic_order": "none"}, "notes_on_the_results": {"notes": ["In this method it is a semimetal, whose few free carriers depend on how the Fermi level is smeared. Their plasma energy comes out about 0.5 eV (0.3 along a, 0.1 along b and 0.9 along c), which is too rough to count as a value, and the plasmon gets none either.", "Up to 8 eV, the mean ε₂ of the transitions between bands has local peaks of 20 at 0.4 eV, 7.9 at 1.6 eV, 17 at 2.5 eV and 14 at 3.5 eV. It is already over 1 at 0.3 eV, the lowest energy that is looked at, so no onset is given.", "At 633 nm, by axis, ε is 24 + 1.4i along a, 14 + 0.42i along b and −1.3 + 12i along c. Depending on the polarisation, it reflects 44% along a, 33% along b and 47% along c, a contrast of 14 points.", "The absorption of a small sphere of it in water has no strong, clear peak between 0.5 and 5 eV, but rises to 77 μm² per μm³ by 5 eV. The sphere's plasmon needs ε₁ near −3.5 and a small ε₂.", "From 3.50 eV to 4.52 eV, ε₁ is negative for one polarisation and positive for another, and that is the widest of several such stretches. But to count as hyperbolic it has to be larger in size than ε₂ in both, and no such range is 0.05 eV wide. Within that stretch it comes nearest at 4.28 eV, where ε is −3.9 + 8.1i along a, −3.9 + 9.3i along b and 3.9 + 9.9i along c.", "The remaining notes are on the crystal's structure and ground state.", "The ground state's bands, in r²SCAN+rVV10, touch or overlap only slightly, and that functional can close a real gap."]}, "run_times": {"this_property": ["r²SCAN+rVV10 single point with independent-particle optics (12 atoms, 144 k-points, 196 bands, k·p interpolation between the k-points): 46 s on 16 vCPUs (AMD EPYC)."]}}